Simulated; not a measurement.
{"formula": "Cs2NiF6", "space_group": "Fm-3m", "property": "Seebeck coefficient against doping and temperature", "of": {"carriers": "holes"}, "method": {"name": "Boltzmann equation at a constant relaxation time, on r²SCAN+U's bands with spin–orbit coupling", "program": "The DFT code and BoltzTraP2 26.3.1", "known_error": "In our only tests with gaps over 1 eV in r²SCAN, on three oxides and TiCoSb, whose gaps reach 2.2 eV, it fell short of all 14 measured coefficients, typically by a third."}, "notes": ["BoltzTraP2 interpolated the bands from 18 k-points that symmetry leaves distinct, and misses further points near the edges by about 2 meV.", "Each mass is that of one parabolic band with as many holes and the same conductivity or Seebeck coefficient.", "While one sign of carrier conducts, the coefficient depends on how the relaxation time changes with energy, and not on its length. The second set of values has scattering in proportion to the density of states, which in doped crystals missed measurements by more, nearly always falling short, and sometimes had the wrong sign.", "Doping only moves the Fermi level in the static crystal's bands, which is crude at 10²¹ per cm³. Phonon drag and polarons are left out, and whether the crystal can be so doped or so heated isn't calculated.", "The remaining notes are on the crystal's structure and ground state.", "In a compound of low-spin Fe, Co or Ni without moments, the gap in r²SCAN+U can be too wide as well as too narrow."], "caution": "Some of these results are doubtful; see the notes after them.", "structure": {"cell": {"a": 8.896}, "sites": [["Cs", "8c", 0.25, 0.25, 0.25], ["Ni", "4a", 0, 0, 0], ["F", "24e", 0.2003, 0, 0]], "relaxed_in": "r²SCAN+U (U = 2.4 eV on Ni)", "starting_structure": "a calculated one from the Materials Project"}, "values": {"net_doping_per_cm3": [1e+18, 1e+19, 1e+20, 1e+21], "seebeck_coefficient_microvolt_per_K": {"300 K": [765, 567, 371, 187], "600 K": [876, 678, 480, 285], "900 K": [927, 728, 530, 333]}, "seebeck_coefficient_with_scattering_by_density_of_states_microvolt_per_K": {"300 K": [670, 472, 276, 94], "600 K": [796, 598, 400, 206], "900 K": [867, 669, 471, 275]}, "conductivity_over_relaxation_time_1e18_per_ohm_m_s": {"300 K": [0.0037, 0.037, 0.37, 3.1], "600 K": [0.0016, 0.016, 0.16, 1.5], "900 K": [0.0011, 0.011, 0.11, 1.0]}, "fermi_level_below_the_valence_band_top_eV": {"300 K": [-0.17, -0.11, -0.05, 0.02], "600 K": [-0.42, -0.3, -0.18, -0.06], "900 K": [-0.69, -0.52, -0.34, -0.16]}, "conductivity_mass_in_electron_masses": {"300 K": [7.5, 7.5, 7.7, 9.1], "600 K": [17, 17, 17, 19], "900 K": [26, 26, 26, 27]}, "seebeck_mass_in_electron_masses": {"300 K": [8.2, 8.2, 8.3, 8.6], "600 K": [9.7, 9.7, 9.7, 9.7], "900 K": [9.5, 9.6, 9.5, 9.5]}, "highest_power_factor_over_relaxation_time_1e10_W_per_m_K2_s": {"300 K": 11, "600 K": 12, "900 K": 12}, "doping_at_that_power_factor_per_cm3": {"300 K": 1e+21, "600 K": 1e+21, "900 K": 1e+21}, "seebeck_coefficient_at_that_power_factor_microvolt_per_K": {"300 K": 187, "600 K": 285, "900 K": 333}, "gap_of_these_bands_eV": 2.91}, "ground_state": {"method": "r²SCAN+U", "program": "dft", "energy_above_hull_meV_per_atom": 0, "magnetic_order": "none"}, "notes_on_the_results": {"notes": ["The holes are so heavy that they may hop rather than move in bands, which the calculation assumes.", "The bands have a gap of 2.91 eV, against a gap of 2.96 eV without spin–orbit coupling.", "Within 0.3 eV of their top, the valence bands have maxima at Γ (one valley, shared by 2 bands), at Γ (one valley, 0.10 eV lower), at Γ (one valley, shared by 2 bands, 0.15 eV lower) and at Γ (one valley, 0.18 eV lower).", "The highest power factor is sought among the dopings of 10¹⁷ to 10²¹ per cm³ that give the coefficient the carriers' own sign, and leave the Fermi level within 0.5 eV of the gap. At 300, 600 and 900 K it is still rising at one of those limits."]}, "run_times": {"this_property": ["r²SCAN+U+SOC single point with band energies (9 atoms, 4×4×4 k-mesh, bands at 16 k-points): 12 s on 4 vCPUs (AMD EPYC).", "r²SCAN+U+SOC single point with band energies (9 atoms, 4×4×4 k-mesh, bands at 42 k-points): 9 s on 16 vCPUs (AMD EPYC).", "BoltzTraP2, band interpolation and Boltzmann transport (9 atoms, 14 bands, 18 irreducible k-points): 7 s on 4 vCPUs (AMD EPYC).", "BoltzTraP2, band interpolation and search for valleys (9 atoms, 14 bands, 18 irreducible k-points): 2 s on 4 vCPUs (AMD EPYC).", "Together these used 3.8 vCPU-minutes."]}}